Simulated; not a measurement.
{"formula": "CrTa4Te4", "space_group": "Pbam", "property": "magnetic ground state among collinear orders", "method": {"name": "r²SCAN+rVV10", "program": "dft", "known_error": "On metals of V to Ni other than oxides and halides in our tests, it told rightly whether a magnet has a net moment or is an antiferromagnet in 82 of 96, made strong magnets' net moments 14% too large on average, and gave moments to 13 of 22 that have no magnetic order. Its competing phases and elements may have used any of our builds. Put on one zero, their energies agreed within 0.13 meV per atom in nine of ten, but about one magnetic run in fifty ended in another state."}, "notes": ["The values leave out spin–orbit coupling."], "values": {"magnetic_order": "none", "kind_of_order_is_decided_in_this_method": true, "net_moment_μB_per_formula_unit": 0.0}, "structure": {"cell": {"a": 10.65, "b": 18.537, "c": 4.802}, "sites": [["Cr", "4e", 0, 0, 0.25], ["Ta", "4g", 0.0651, 0.1205, 0], ["Ta", "4g", 0.2112, 0.9632, 0], ["Ta", "4h", 0.103, 0.8887, 0.5], ["Ta", "4h", 0.195, 0.0596, 0.5], ["Te", "4g", 0.1683, 0.6008, 0], ["Te", "4g", 0.1738, 0.8116, 0], ["Te", "4h", 0.1078, 0.2052, 0.5], ["Te", "4h", 0.1431, 0.4363, 0.5]], "relaxed_in": "r²SCAN+rVV10", "starting_structure": "a calculated one from the Materials Project"}, "ground_state": {"method": "r²SCAN+rVV10", "program": "dft", "energy_above_hull_meV_per_atom": 0}, "notes_on_the_results": {"notes": ["No lower state came from starting with parallel or opposed spins.", "Spin–orbit coupling takes the ground state's density of states at the Fermi level from 0.19 to 0.31 per eV per atom."]}}